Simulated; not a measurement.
{"formula": "Fe4Al2C", "space_group": "I4_1/amd", "property": "Bader charges", "method": {"name": "r²SCAN, with Bader's analysis of the density", "program": "our DFT code", "known_error": "In our tests on over 100 crystals, our DFT code's and VASP's mean charges of an element differed by 0.01 e in the median, and by about 0.3 e at most, in perchlorates, where our DFT code's match a calculation with all the electrons."}, "notes": ["Sites are numbered by element in the order of the structure's list, and are given only where an element's atoms differ by 0.05 e or more.", "A range is over the atoms of one site, which the magnetic order or its distortion makes unlike.", "A Bader charge is not an oxidation state: in a salt it's usually smaller, and in an alloy it also counts how the atoms share the space.", "Our own script averages the atoms' charges, and gives any maximum of the density on a bond between two like atoms of a non-metal or metalloid to those atoms.", "Electrons between the atoms, as in an electride, count as an atom's unless the density has a maximum there.", "The remaining notes are on the crystal's structure and ground state.", "r²SCAN puts the magnetic metals Cr, Fe and Co too low in energy beside many of their compounds, so one that has been made can seem unstable, most of all where that element is among its competing phases.", "r²SCAN can give a metal moments that are too large, or that the real one lacks, and can choose the wrong order."], "caution": "The crystal's structure or ground state is in some doubt; see the notes after the results.", "values": {"mean_charges_e": {"Fe": -0.36, "Al": 1.42, "C": -1.4}, "charges_of_unlike_sites_e": {"Fe1": {"from": -0.22, "to": -0.03}, "Fe2": {"from": -0.63, "to": -0.52}, "Al": {"from": 1.36, "to": 1.48}}, "mean_basin_volumes_Å3": {"Fe": 13.6, "Al": 8.0, "C": 8.8}}, "structure": {"origin_choice": 2, "cell": {"a": 3.831, "c": 21.593}, "sites": [["Fe", "8e", 0, 0.25, 0.1238], ["Fe", "8e", 0, 0.25, 0.7852], ["Al", "8e", 0, 0.25, 0.2947], ["C", "4a", 0, 0.75, 0.125]], "relaxed_in": "r²SCAN", "starting_structure": "a calculated one, made by putting other elements into a structure from the Materials Project or the Crystallography Open Database and relaxing it with the learned potential PET-OMat"}, "ground_state": {"method": "r²SCAN", "program": "our DFT code", "energy_above_hull_meV_per_atom": 123, "magnetic_order": "ferrimagnetic", "kind_of_order_is_decided_in_this_method": false}, "notes_on_the_results": {"notes": ["The remaining notes are on the crystal's structure and ground state.", "The magnetic order is undecided, since the lowest states are too close to rank with confidence.", "In its magnetic order, a distortion strains the crystal by up to 0.5% and shifts atoms by up to 0.04 Å, which is averaged out in the structure that is given."]}, "run_times": {"this_property": ["Our DFT code, r²SCAN single point with Bader charges (14 atoms, 640 k-points, spin-polarised): 2.1 min on 16 vCPUs (AMD EPYC)."]}}